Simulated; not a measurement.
{"material": "Os(0001) on HfO₂(111) (baddeleyite structure)", "family": "metal films on oxides and halides", "design": {"metal": "Os(0001)", "substrate": "HfO2(111)"}, "interface": "Os(0001) on HfO₂(111) (baddeleyite structure)", "metal_structure": "hcp", "model": "A clean film on a clean face, at 0 K. It is strained to a common cell with at least six of its atoms to a layer, and never to a smaller one or a multiple of that, even where the two lattices match, so it usually meets the face at many different sites. The work of adhesion is the work to part them, or twice the metal's surface energy if that is less. The contact angle follows from it by the Young–Dupré equation.", "method": "r²SCAN+rVV10 with PAW at 450 eV, in the DFT code. The learned potential PET-MAD searched for the face's reconstruction and the film's placing, and DFT relaxed the lowest that it found, with the ceramic's lower half held and the film's outer layers rigid. There is no dipole correction. Each material's crystal and surface energy, and an insulator's band edges, were calculated once beforehand, and aren't among this design's timed runs.", "check_against_measurements": {"summary": "The work of adhesion was compared with published wetting, mostly read at second hand (Harding 1970, Ogino 1973, Li 1992, Gladkikh 2015, and others). Nearly all is of liquid drops, whose works were divided by 0.78, the median ratio of the liquids' measured tensions to the calculated surface energies. On 46 pairs, changes were 0.73 J/m² off, against 0.84 for predicting none, but changes of substrate alone were no better than predicting none, and Fe, Co and Ni on silica came out about 1 J/m² too low. So the least change is supported only for a change of metal. A single contact angle, fitted to all pairs, does better, at 0.60. Pairs that reacted in the laboratory were left out, though some are allowed here, such as Ti on MgO. The angle was not scored, and the height and the barrier are unchecked. Three pairs that were found later, on Y₂O₃ and BaTiO₃, were missed by 0.4 to 0.6 J/m², and leave those figures nearly as they are. Only 16 of the listed crystals were compared, so the rest are unchecked, as are films of Sb, Bi and compounds.", "properties": {"work of adhesion": {"bar": "missed, with an error in a change of 0.73 J/m² where at most 0.45 was allowed, and 73% of signs right where 80% were needed", "least_change_taken_as_resolved": "0.8 J/m²"}}, "failed": {"a work of adhesion's change between two substrates": "an error in a change of 0.68 J/m², against a bar of 0.45 and 0.60 for predicting no change"}}, "work_of_adhesion_J_per_m2": 1.55, "work_to_part_J_per_m2": 1.55, "work_to_part_before_sides_relax_J_per_m2": 2.03, "work_to_part_by_PET_MAD_J_per_m2": 0.99, "given_back_as_sides_relax_J_per_m2": {"film": 0.09, "ceramic": 0.39}, "contact_angle_degrees": 125, "metal_surface_energy_J_per_m2": 3.64, "ceramic_surface_energy_mean_of_both_faces_J_per_m2": 1.7, "first_layer_above_highest_ceramic_atom_angstrom": 1.77, "first_layer_to_nearest_ceramic_atom": {"Os–O": {"least_angstrom": 1.99, "mean_angstrom": 2.6, "film_atoms": 15, "film_atoms_near_the_least": 8, "near_means_within_angstrom": 0.35}, "Os–Hf": {"least_angstrom": 2.92, "mean_angstrom": 3.24, "film_atoms": 15, "film_atoms_near_the_least": 9, "near_means_within_angstrom": 0.35}}, "in_the_top_angstrom_of_a_cell_of_the_bare_face": "4 O and 1 Hf", "area_angstrom2": 97.4, "film_principal_strains": [0.0585, -0.0497], "angle_as_laid_between_film_shortest_in_plane_bond_and_face_shortest_repeat_degrees": 27.7, "k_mesh": [4, 2, 1], "electron_barrier_with_HSE06_edges_eV": 2.22, "ceramic_HSE06_gap_on_its_mesh_eV": 5.71, "barrier_range_over_the_middle_atoms_eV": 1.02, "barrier_definition": "The bulk's HSE06 conduction edge, lined up on the electrostatic potential at the slab's middle atoms, less the slab's r²SCAN+rVV10 Fermi level. The range is the span of those atoms' line-ups. That span is between single sites of a thin, relaxed slab, and isn't the mean's error. In 173 test designs the innermost atoms alone moved the mean by at most about 0.25 eV.", "bulk_HSE06_and_r2SCAN_edges_seconds_on_16_CPUs": 60, "crystals": ["HfO₂ is indexed in P21/c, with a = 5.092 Å, b = 5.184 Å, c = 5.259 Å, β = 99.3°, as DFT relaxed it."], "structure_relaxed_by_PET_MAD": {"cell_angstrom": [[-3.101, 6.702, 0.0], [-11.432, -6.702, 0.0], [0.0, 0.0, 27.14]], "elements": ["O", "O", "O", "O", "O", "O", "O", "O", "Hf", "Hf", "Hf", "Hf", "Hf", "Hf", "Hf", "Hf", "O", "O", "O", "O", "O", "O", "O", "O", "O", "O", "O", "O", "O", "O", "O", "O", "Hf", "Hf", "Hf", "Hf", "Hf", "Hf", "Hf", "Hf", "O", "O", "O", "O", "O", "O", "O", "O", "O", "O", "O", "O", "O", "O", "O", "O", "Hf", "Hf", "Hf", "Hf", "Hf", "Hf", "Hf", "Hf", "O", "O", "O", "O", "O", "O", "O", "O", "Os", "Os", "Os", "Os", "Os", "Os", "Os", "Os", "Os", "Os", "Os", "Os", "Os", "Os", "Os", "Os", "Os", "Os", "Os", "Os", "Os", "Os", "Os", "Os", "Os", "Os", "Os", "Os", "Os", "Os", "Os", "Os", "Os", "Os", "Os", "Os", "Os", "Os", "Os", "Os", "Os", "Os", "Os", "Os", "Os", "Os", "Os", "Os", "Os", "Os", "Os", "Os", "Os", "Os", "Os", "Os", "Os", "Os", "Os", "Os"], "positions_angstrom": [[-3.96, 3.54, 5.5], [-8.126, -3.162, 5.5], [-8.328, 2.864, 5.762], [-12.493, -3.838, 5.762], [-3.152, -1.296, 5.832], [-10.419, -1.296, 5.832], [-6.62, -0.48, 6.024], [-13.886, -0.48, 6.024], [-4.305, 5.24, 6.432], [-8.47, -1.462, 6.432], [-4.905, -1.871, 6.506], [-12.171, -1.871, 6.506], [-2.942, 2.302, 6.684], [-10.209, 2.302, 6.684], [-6.9, 1.568, 6.77], [-11.066, -5.134, 6.77], [-1.537, 0.674, 7.08], [-8.804, 0.674, 7.08], [-4.849, 1.566, 7.152], [-9.015, -5.136, 7.152], [-2.656, 4.088, 7.614], [-6.821, -2.614, 7.614], [-6.973, 3.426, 7.744], [-11.138, -3.276, 7.744], [-4.659, -0.916, 8.302], [-11.925, -0.916, 8.302], [-4.828, 5.121, 8.471], [-8.993, -1.581, 8.471], [-6.836, 0.906, 8.705], [-11.001, -5.796, 8.705], [-2.926, 1.838, 8.887], [-10.193, 1.838, 8.887], [-4.829, 0.87, 9.251], [-12.096, 0.87, 9.251], [-1.436, 0.379, 9.336], [-8.703, 0.379, 9.336], [-6.686, 4.411, 9.484], [-10.852, -2.291, 9.484], [-3.244, 3.932, 9.601], [-7.427, -2.783, 9.609], [-5.131, 2.962, 9.954], [-9.308, -3.749, 9.98], [-5.427, -2.862, 10.16], [-12.708, -2.75, 10.212], [-3.287, -0.324, 10.356], [-10.522, -0.386, 10.376], [-3.5, 5.713, 10.551], [-7.611, -0.994, 10.535], [-1.077, 1.395, 11.12], [-8.42, 1.328, 11.189], [-5.46, 0.756, 11.255], [-12.64, 0.693, 11.277], [-3.241, 3.287, 11.682], [-7.405, -3.516, 11.686], [-6.56, 4.176, 11.74], [-10.781, -2.683, 11.812], [-8.489, 3.203, 12.146], [-12.683, -3.589, 12.19], [-5.136, 2.66, 12.085], [-9.265, -4.143, 12.155], [-0.044, -0.093, 12.345], [-7.333, -0.052, 12.347], [-3.891, -0.472, 12.362], [-11.082, -0.624, 12.393], [-5.724, -1.439, 12.604], [-13.014, -1.438, 12.806], [-1.906, -0.403, 13.028], [-9.075, -0.899, 12.948], [-6.928, 2.012, 13.062], [-11.04, -4.926, 13.102], [-4.047, 1.346, 13.201], [-11.218, 1.165, 13.36], [-18.484, -1.399, 15.261], [-21.02, -0.03, 15.263], [-16.224, -0.068, 15.126], [-18.718, 1.28, 15.205], [-21.274, 2.63, 15.122], [-13.957, 1.413, 15.176], [-16.42, 2.683, 15.216], [-19.016, 4.017, 15.212], [-11.632, 2.7, 15.181], [-14.2, 4.058, 15.221], [-16.657, 5.283, 15.082], [-9.324, 3.988, 15.187], [-11.926, 5.417, 15.083], [-14.429, 6.789, 15.239], [-12.119, 8.068, 15.287], [-16.862, -1.4, 17.302], [-19.41, -0.074, 17.34], [-14.579, -0.069, 17.232], [-17.122, 1.262, 17.292], [-19.687, 2.616, 17.282], [-12.348, 1.315, 17.304], [-14.85, 2.626, 17.311], [-17.398, 3.975, 17.289], [-10.029, 2.644, 17.321], [-12.54, 3.977, 17.262], [-15.137, 5.323, 17.291], [-19.144, -2.775, 17.328], [-10.313, 5.307, 17.31], [-12.816, 6.622, 17.307], [-21.958, 1.286, 17.304], [-18.472, -1.376, 19.484], [-21.031, -0.035, 19.484], [-16.186, -0.035, 19.484], [-18.744, 1.305, 19.484], [-21.302, 2.646, 19.484], [-13.9, 1.305, 19.484], [-16.458, 2.646, 19.484], [-19.016, 3.986, 19.484], [-11.613, 2.646, 19.484], [-14.171, 3.986, 19.484], [-16.729, 5.326, 19.484], [-9.327, 3.986, 19.484], [-11.885, 5.326, 19.484], [-14.443, 6.667, 19.484], [-12.156, 8.007, 19.484], [-16.858, -1.376, 21.64], [-19.416, -0.035, 21.64], [-14.571, -0.035, 21.64], [-17.129, 1.305, 21.64], [-19.687, 2.646, 21.64], [-12.285, 1.305, 21.64], [-14.843, 2.646, 21.64], [-17.401, 3.986, 21.64], [-9.998, 2.646, 21.64], [-12.556, 3.986, 21.64], [-15.114, 5.326, 21.64], [-19.144, -2.716, 21.64], [-10.27, 5.326, 21.64], [-12.828, 6.667, 21.64], [-21.974, 1.305, 21.64]]}, "structure_relaxed_by_DFT": {"cell_angstrom": [[-3.101, 6.702, 0.0], [-11.432, -6.702, 0.0], [0.0, 0.0, 27.14]], "elements": ["O", "O", "O", "O", "O", "O", "O", "O", "Hf", "Hf", "Hf", "Hf", "Hf", "Hf", "Hf", "Hf", "O", "O", "O", "O", "O", "O", "O", "O", "O", "O", "O", "O", "O", "O", "O", "O", "Hf", "Hf", "Hf", "Hf", "Hf", "Hf", "Hf", "Hf", "O", "O", "O", "O", "O", "O", "O", "O", "O", "O", "O", "O", "O", "O", "O", "O", "Hf", "Hf", "Hf", "Hf", "Hf", "Hf", "Hf", "Hf", "O", "O", "O", "O", "O", "O", "O", "O", "Os", "Os", "Os", "Os", "Os", "Os", "Os", "Os", "Os", "Os", "Os", "Os", "Os", "Os", "Os", "Os", "Os", "Os", "Os", "Os", "Os", "Os", "Os", "Os", "Os", "Os", "Os", "Os", "Os", "Os", "Os", "Os", "Os", "Os", "Os", "Os", "Os", "Os", "Os", "Os", "Os", "Os", "Os", "Os", "Os", "Os", "Os", "Os", "Os", "Os", "Os", "Os", "Os", "Os", "Os", "Os", "Os", "Os", "Os", "Os"], "positions_angstrom": [[-3.96, 3.54, 5.5], [-8.126, -3.162, 5.5], [-8.328, 2.864, 5.762], [-12.493, -3.838, 5.762], [-3.152, -1.296, 5.832], [-10.419, -1.296, 5.832], [-6.62, -0.48, 6.024], [-13.886, -0.48, 6.024], [-4.305, 5.24, 6.432], [-8.47, -1.462, 6.432], [-4.905, -1.871, 6.506], [-12.171, -1.871, 6.506], [-2.942, 2.302, 6.684], [-10.209, 2.302, 6.684], [-6.9, 1.568, 6.77], [-11.066, -5.134, 6.77], [-1.537, 0.674, 7.08], [-8.804, 0.674, 7.08], [-4.849, 1.566, 7.152], [-9.015, -5.136, 7.152], [-2.656, 4.088, 7.614], [-6.821, -2.614, 7.614], [-6.973, 3.426, 7.744], [-11.138, -3.276, 7.744], [-4.659, -0.916, 8.302], [-11.925, -0.916, 8.302], [-4.828, 5.121, 8.471], [-8.993, -1.581, 8.471], [-6.836, 0.906, 8.705], [-11.001, -5.796, 8.705], [-2.926, 1.838, 8.887], [-10.193, 1.838, 8.887], [-4.829, 0.87, 9.251], [-12.096, 0.87, 9.251], [-1.436, 0.379, 9.336], [-8.703, 0.379, 9.336], [-6.686, 4.411, 9.484], [-10.852, -2.291, 9.484], [-3.238, 3.926, 9.61], [-7.423, -2.783, 9.616], [-5.134, 2.965, 9.935], [-9.329, -3.752, 9.964], [-5.438, -2.849, 10.119], [-12.706, -2.716, 10.199], [-3.281, -0.32, 10.342], [-10.518, -0.38, 10.358], [-3.519, 5.698, 10.552], [-7.646, -1.008, 10.528], [-1.011, 1.426, 11.075], [-8.399, 1.348, 11.145], [-5.467, 0.757, 11.228], [-12.624, 0.681, 11.264], [-3.224, 3.213, 11.641], [-7.409, -3.57, 11.64], [-6.565, 4.166, 11.698], [-10.779, -2.66, 11.807], [-8.493, 3.206, 12.128], [-12.689, -3.591, 12.206], [-5.134, 2.661, 12.087], [-9.277, -4.127, 12.13], [-0.033, -0.075, 12.317], [-7.307, -0.034, 12.325], [-3.901, -0.507, 12.382], [-11.092, -0.617, 12.373], [-5.77, -1.46, 12.513], [-13.029, -1.44, 12.786], [-1.898, -0.298, 12.976], [-9.091, -0.804, 12.93], [-6.943, 2.025, 13.039], [-11.006, -4.931, 13.094], [-4.116, 1.305, 13.194], [-11.282, 1.186, 13.378], [-18.484, -1.415, 15.193], [-21.037, -0.078, 15.208], [-16.244, -0.067, 15.084], [-18.728, 1.275, 15.185], [-21.304, 2.615, 15.096], [-13.975, 1.402, 15.157], [-16.441, 2.668, 15.163], [-19.029, 3.993, 15.146], [-11.587, 2.62, 15.131], [-14.216, 4.033, 15.171], [-16.679, 5.254, 15.05], [-9.306, 3.965, 15.125], [-11.94, 5.384, 15.043], [-14.443, 6.735, 15.204], [-12.138, 8.031, 15.234], [-16.874, -1.424, 17.238], [-19.427, -0.092, 17.282], [-14.589, -0.075, 17.196], [-17.131, 1.257, 17.252], [-19.707, 2.619, 17.229], [-12.33, 1.284, 17.262], [-14.874, 2.613, 17.252], [-17.425, 3.947, 17.231], [-10.025, 2.627, 17.24], [-12.55, 3.942, 17.202], [-15.135, 5.288, 17.238], [-19.156, -2.765, 17.269], [-10.302, 5.289, 17.264], [-12.837, 6.606, 17.252], [-21.974, 1.251, 17.246], [-18.483, -1.386, 19.384], [-21.041, -0.045, 19.384], [-16.197, -0.045, 19.384], [-18.755, 1.295, 19.384], [-21.313, 2.636, 19.384], [-13.91, 1.295, 19.384], [-16.468, 2.636, 19.384], [-19.026, 3.976, 19.384], [-11.624, 2.636, 19.384], [-14.182, 3.976, 19.384], [-16.74, 5.316, 19.384], [-9.338, 3.976, 19.384], [-11.896, 5.316, 19.384], [-14.454, 6.657, 19.384], [-12.167, 7.997, 19.384], [-16.868, -1.386, 21.54], [-19.426, -0.045, 21.54], [-14.582, -0.045, 21.54], [-17.14, 1.295, 21.54], [-19.698, 2.636, 21.54], [-12.296, 1.295, 21.54], [-14.854, 2.636, 21.54], [-17.412, 3.976, 21.54], [-10.009, 2.636, 21.54], [-12.567, 3.976, 21.54], [-15.125, 5.316, 21.54], [-19.155, -2.726, 21.54], [-10.281, 5.316, 21.54], [-12.839, 6.657, 21.54], [-21.984, 1.295, 21.54]]}, "run_times": ["search of a film's placings with PET-MAD (132 atoms): 129 s on 16 vCPUs (AMD EPYC).", "r²SCAN+rVV10 relaxation of a slab, 5 runs (60 to 132 atoms): 114 to 606 s each on 16 vCPUs (AMD EPYC, Intel Xeon).", "r²SCAN+rVV10 levels of a slab (132 atoms): 164 s on 16 vCPUs (Intel Xeon)."]}